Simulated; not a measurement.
{"formula": "Ba2ZnSc(BO3)3", "space_group": "P-1", "property": "Seebeck coefficient against doping and temperature", "of": {"carriers": "holes"}, "method": {"name": "Boltzmann equation at a constant relaxation time, on r²SCAN's bands with spin–orbit coupling", "program": "The DFT code and BoltzTraP2 26.3.1", "known_error": "In our only tests with gaps over 1 eV in r²SCAN, on three oxides and TiCoSb, whose gaps reach 2.2 eV, it fell short of all 14 measured coefficients, typically by a third."}, "notes": ["BoltzTraP2 interpolated the bands from 116 k-points that symmetry leaves distinct, and misses further points near the edges by about 2 meV.", "Each mass is that of one parabolic band with as many holes and the same conductivity or Seebeck coefficient.", "The values without an axis are for grains of all orientations side by side. In so low a symmetry the axes are the conductivity's principal ones, which are found anew at each doping and temperature.", "While one sign of carrier conducts, the coefficient depends on how the relaxation time changes with energy, and not on its length. The second set of values has scattering in proportion to the density of states, which in doped crystals missed measurements by more, nearly always falling short, and sometimes had the wrong sign.", "Doping only moves the Fermi level in the static crystal's bands, which is crude at 10²¹ per cm³. Phonon drag and polarons are left out, and whether the crystal can be so doped or so heated isn't calculated.", "The remaining notes are on the crystal's structure and ground state.", "The gap in r²SCAN is typically 20 to 30% too narrow, by our tests."], "caution": "Some of these results are doubtful; see the notes after them.", "values": {"net_doping_per_cm3": [1e+18, 1e+19, 1e+20, 1e+21], "seebeck_coefficient_microvolt_per_K": {"300 K": [746, 547, 348, 147], "600 K": [794, 595, 397, 197], "900 K": [820, 621, 423, 223]}, "seebeck_coefficient_with_scattering_by_density_of_states_microvolt_per_K": {"300 K": [749, 551, 354, 168], "600 K": [808, 610, 411, 212], "900 K": [827, 628, 430, 229]}, "seebeck_coefficient_by_axis_microvolt_per_K": {"best conducting": {"300 K": [741, 543, 344, 142], "600 K": [788, 589, 391, 192], "900 K": [814, 615, 417, 217]}, "second": {"300 K": [753, 555, 356, 157], "600 K": [807, 609, 410, 211], "900 K": [831, 633, 435, 235]}, "third": {"300 K": [752, 554, 355, 151], "600 K": [793, 595, 396, 195], "900 K": [821, 622, 424, 224]}}, "conductivity_over_relaxation_time_1e18_per_ohm_m_s": {"300 K": [0.0021, 0.021, 0.21, 1.8], "600 K": [0.0014, 0.014, 0.14, 1.3], "900 K": [0.0011, 0.011, 0.11, 1.0]}, "conductivity_over_relaxation_time_by_axis_1e18_per_ohm_m_s": {"best conducting": {"300 K": [0.004, 0.04, 0.39, 3.3], "600 K": [0.0025, 0.025, 0.25, 2.3], "900 K": [0.0019, 0.019, 0.19, 1.8]}, "second": {"300 K": [0.0015, 0.015, 0.15, 1.3], "600 K": [0.0011, 0.011, 0.11, 1.0], "900 K": [0.00091, 0.0091, 0.09, 0.86]}, "third": {"300 K": [0.00095, 0.0095, 0.094, 0.82], "600 K": [0.00065, 0.0065, 0.064, 0.59], "900 K": [0.00051, 0.0051, 0.05, 0.47]}}, "fermi_level_below_the_valence_band_top_eV": {"300 K": [-0.18, -0.12, -0.06, 0.01], "600 K": [-0.4, -0.28, -0.16, -0.04], "900 K": [-0.64, -0.46, -0.28, -0.09]}, "conductivity_mass_in_electron_masses": {"300 K": [13, 13, 13, 16], "600 K": [20, 20, 20, 22], "900 K": [25, 25, 25, 27]}, "seebeck_mass_in_electron_masses": {"300 K": [7.0, 7.0, 6.9, 5.9], "600 K": [5.1, 5.1, 5.1, 4.7], "900 K": [4.2, 4.2, 4.1, 3.9]}, "highest_power_factor_over_relaxation_time_1e10_W_per_m_K2_s": {"300 K": 4.3, "600 K": 5.0, "900 K": 5.2}, "doping_at_that_power_factor_per_cm3": {"300 K": 6e+20, "600 K": 1e+21, "900 K": 1e+21}, "seebeck_coefficient_at_that_power_factor_microvolt_per_K": {"300 K": 195, "600 K": 197, "900 K": 223}, "gap_of_these_bands_eV": 4.8}, "structure": {"cell": {"a": 6.434, "b": 8.354, "c": 9.123, "alpha": 112.25, "beta": 103.51, "gamma": 102.35}, "sites": [["Ba", "2i", 0.0511, 0.3689, 0.2645], ["Ba", "2i", 0.2411, 0.9076, 0.2971], ["Zn", "2i", 0.4047, 0.2171, 0.0263], ["Sc", "2i", 0.3172, 0.3277, 0.6549], ["B", "2i", 0.1672, 0.9683, 0.6762], ["B", "2i", 0.2763, 0.521, 0.9852], ["B", "2i", 0.4477, 0.6885, 0.62], ["O", "2i", 0.0137, 0.1767, 0.4548], ["O", "2i", 0.1426, 0.3802, 0.8277], ["O", "2i", 0.1705, 0.0058, 0.8376], ["O", "2i", 0.2776, 0.548, 0.6088], ["O", "2i", 0.3091, 0.6998, 0.0104], ["O", "2i", 0.3273, 0.0759, 0.6454], ["O", "2i", 0.3716, 0.4823, 0.1155], ["O", "2i", 0.3857, 0.1902, 0.2266], ["O", "2i", 0.4559, 0.7055, 0.4767]], "relaxed_in": "r²SCAN", "starting_structure": "a calculated one from the Open Quantum Materials Database"}, "ground_state": {"method": "r²SCAN", "program": "dft", "energy_above_hull_meV_per_atom": 0, "magnetic_order": "none"}, "notes_on_the_results": {"notes": ["The holes are so heavy that they may hop rather than move in bands, which the calculation assumes.", "The bands have a gap of 4.80 eV, against a gap of 4.80 eV without spin–orbit coupling.", "Within 0.3 eV of their top, the valence bands have maxima at the zone-boundary point k = (0.5, 0, 0) (one valley) and at the zone-boundary point k = (0.5, −0.5, 0.5) (one valley, 0.21 eV lower). Here k is in the reciprocal axes of the conventional cell. Valleys with a barrier of under 15 meV between them count as one.", "The highest power factor is sought among the dopings of 10¹⁷ to 10²¹ per cm³ that give the coefficient the carriers' own sign, and leave the Fermi level within 0.5 eV of the gap. At 600 and 900 K it is still rising at one of those limits."]}, "run_times": {"this_property": ["r²SCAN+SOC single point with band energies, 3 runs (32 atoms, 36 k-points): from 48 s (bands at 20 k-points) to 1.9 min (bands at 86 k-points) on 16 vCPUs, summing to 3.5 min.", "BoltzTraP2, band interpolation and Boltzmann transport (32 atoms, 24 bands, 116 irreducible k-points): 11 s on 4 vCPUs (Intel Xeon).", "BoltzTraP2, band interpolation and search for valleys (32 atoms, 24 bands, 116 irreducible k-points): 3 s on 4 vCPUs (Intel Xeon).", "Together these used 58 vCPU-minutes."]}}